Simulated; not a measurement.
{"formula": "ScZrFeRh", "space_group": "P4mm", "property": "relaxed structure and formation energy", "method": {"name": "r²SCAN", "program": "dft", "known_error": "On magnetic metals in our tests, it missed measured formation enthalpies by 0.08 eV per atom and volumes by 2% on average. Its competing phases and elements may have used any of our builds. Put on one zero, their energies agreed within 0.13 meV per atom in nine of ten, but about one magnetic run in fifty ended in another state."}, "notes": ["A learned potential took the relaxation's first steps, and DFT finished it. No distortion of lower symmetry was looked for, except any that an order of spins or orbitals brings, so the crystal may be unstable against one.", "The hull is built from a list of measured and predicted phases of these elements, in the same method. Most of those were relaxed by a learned potential and then loosely by DFT, which in a few left the potential's cell as it was.", "In our tests the cohesive energies of 22 transition metals missed by 0.4 eV per atom on average, and a compound carries its elements' errors in proportion.", "The states at the Fermi level are averaged over about 0.1 eV.", "Our list of phases has no other structure of this formula, so none was compared.", "r²SCAN puts the magnetic metals Cr, Fe and Co too low in energy beside many of their compounds, so one that has been made can seem unstable, most of all where that element is among its competing phases. In our tests, the formation energies of CoSb, Co₂P, Zr₂Co, HfCo₂, FeGe, FeSi and Cr₃Si lay about 0.1 to 0.2 eV per atom above measured ones, but those of Pt's alloys with Cr or Fe (CrPt₃, FePt, FePt₃ and Fe₃Pt) lay about as far below.", "r²SCAN can give a metal moments that are too large, or that the real one lacks, and can choose the wrong order."], "caution": "Some of these results are doubtful; see the notes after them.", "structure": {"cell": {"a": 3.188, "c": 6.469}, "sites": [["Sc", "1a", 0, 0, 0], ["Zr", "1a", 0, 0, 0.4803], ["Fe", "1b", 0.5, 0.5, 0.2518], ["Rh", "1b", 0.5, 0.5, 0.743]], "relaxed_in": "r²SCAN", "before_relaxation": {"source": "a calculated one from the Alexandria database", "space_group": "P4mm", "cell": {"a": 3.205, "c": 6.435}, "sites": [["Sc", "1a", 0, 0, 0], ["Zr", "1a", 0, 0, 0.4787], ["Fe", "1b", 0.5, 0.5, 0.2492], ["Rh", "1b", 0.5, 0.5, 0.7434]]}}, "values": {"formation_energy_eV_per_atom": -0.492, "energy_above_hull_meV_per_atom": 120, "cohesive_energy_eV_per_atom": 5.45, "band_gap_eV": 0.0, "states_at_fermi_level_per_eV_per_atom": 0.3, "unenhanced_sommerfeld_coefficient_mJ_per_K2_per_mol_of_atoms": 0.71, "density_g_per_cm3": 7.45, "volume_Å3_per_atom": 16.43, "magnetic_order": "antiferromagnetic", "kind_of_order_is_decided_in_this_method": false, "net_moment_μB_per_formula_unit": 0.0, "dimensions_of_bonding": 3, "is_polar": true, "nearest_neighbours_Å": {"Zr–Fe": 2.7, "Sc–Fe": 2.78, "Sc–Rh": 2.8}, "neighbours": {"Sc": "4 Fe at 2.78 Å, 4 Rh at 2.80 Å, 2 Zr at 3.11 and 3.36 Å and 4 Sc at 3.19 Å", "Zr": "4 Fe at 2.70 Å, 4 Rh at 2.82 Å, 2 Sc at 3.11 and 3.36 Å and 4 Zr at 3.19 Å", "Fe": "4 Zr at 2.70 Å, 4 Sc at 2.78 Å, 2 Rh at 3.18 and 3.29 Å and 4 Fe at 3.19 Å", "Rh": "4 Sc at 2.80 Å, 4 Zr at 2.82 Å, 2 Fe at 3.18 and 3.29 Å and 4 Rh at 3.19 Å"}, "lowest_mixture_of_other_formulas": [{"formula": "ScRh", "space_group": "Pm-3m", "share_of_atoms": 0.5, "formation_energy_eV_per_atom": -1.075, "structure_is_from": "the Materials Project"}, {"formula": "ZrFe2", "space_group": "Fd-3m", "share_of_atoms": 0.375, "formation_energy_eV_per_atom": -0.199, "structure_is_from": "the Materials Project"}, {"formula": "Zr", "share_of_atoms": 0.125}], "energy_above_that_mixture_meV_per_atom": 120}, "notes_on_the_results": {"notes": ["The formation energy is relative to hcp Sc (ferromagnetic in r²SCAN, unlike the real metal; the moments lower that metal by about 40 meV per Sc atom), ω-Zr (lower in r²SCAN than its usual form), ferromagnetic bcc Fe and fcc Rh.", "The magnetic order is undecided, since the lowest states are too close to rank with confidence.", "In its magnetic order, a distortion strains the crystal by up to 0.3%, which is averaged out in the structure that is given."]}, "run_times": {"relaxation_and_ground_state": ["The learned potential PET-OMat, first guess at the structure, which DFT may not use (4 atoms): 10 s on 4 vCPUs (AMD EPYC).", "r²SCAN single point, 12 runs: from 7 s (4 atoms, 128 k-points, spin-polarised) to 29 s (8 atoms, 216 k-points, spin-polarised, light settings) on 4 vCPUs (AMD EPYC), summing to 3.4 min.", "r²SCAN single point, 4 runs (spin-polarised): from 18 s (16 atoms, 128 k-points, light settings) to 40 s (8 atoms, 1,728 k-points) on 16 vCPUs (AMD EPYC), summing to 1.9 min.", "r²SCAN relaxation, 2 runs (4 atoms, spin-polarised): 23 s (512 k-points, 6 steps) and 32 s (486 k-points, 9 steps) on 4 vCPUs (AMD EPYC).", "r²SCAN relaxation, 5 runs (spin-polarised): from 12 s (8 atoms, 256 k-points, 4 steps) to 36 s (4 atoms, 3,456 k-points, 6 steps) on 16 vCPUs (AMD EPYC), summing to 2.2 min.", "r²SCAN single point, 4 runs (spin-polarised, light settings): from 20 s (4 atoms, 432 k-points) to 60 s (8 atoms, 243 k-points) on 4 vCPUs (AMD EPYC), summing to 2.1 min.", "r²SCAN single point with band energies (8 atoms, 1,728 k-points, bands at 307 k-points, spin-polarised): 64 s on 16 vCPUs (AMD EPYC).", "Together these used 1.8 vCPU-hours."]}}